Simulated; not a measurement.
{"formula": "Ba2Au3ZnBi4", "space_group": "P-4m2", "property": "electric field gradients and quadrupole couplings", "method": {"name": "r²SCAN+rVV10", "program": "dft", "known_error": "These runs use's own PAW data, which differ from the ground state's."}, "notes": ["Spin–orbit coupling is left out, which can move the gradients at and beside Au and Bi. In our tests it moved some heavy elements' by next to nothing, and Bi's in Bi₂Se₃ by over half."], "caution": "Some of these results are doubtful; see the notes after them.", "values": {"sites": {"Ba": {"Vzz_1e21_V_per_m2": -1.9, "asymmetry": 0.69, "isotope": "137Ba", "quadrupole_coupling_size_MHz": 10.8, "highest_NQR_line_MHz": 5.83}, "Au1": {"Vzz_1e21_V_per_m2": -3.6, "asymmetry": 0.0, "isotope": "197Au", "quadrupole_coupling_size_MHz": 47.6, "highest_NQR_line_MHz": 23.8}, "Au2": {"Vzz_1e21_V_per_m2": -6.6, "asymmetry": 0.16, "isotope": "197Au", "quadrupole_coupling_size_MHz": 87.3, "highest_NQR_line_MHz": 43.8}, "Zn": {"Vzz_1e21_V_per_m2": -1.45, "asymmetry": 0.0, "isotope": "67Zn", "quadrupole_coupling_size_MHz": 4.27, "highest_NQR_line_MHz": 1.28}, "Bi1": {"Vzz_1e21_V_per_m2": -47.9, "asymmetry": 0.0, "Vzz_axis": "along c", "isotope": "209Bi", "quadrupole_coupling_size_MHz": 489, "highest_NQR_line_MHz": 81.5}, "Bi2": {"Vzz_1e21_V_per_m2": -51.4, "asymmetry": 0.0, "Vzz_axis": "along c", "isotope": "209Bi", "quadrupole_coupling_size_MHz": 524, "highest_NQR_line_MHz": 87.4}, "Bi3": {"Vzz_1e21_V_per_m2": 5.42, "asymmetry": 0.59, "Vzz_axis": "along c (towards a neighbouring Au)", "isotope": "209Bi", "quadrupole_coupling_size_MHz": 55.3, "highest_NQR_line_MHz": 8.96}}}, "structure": {"cell": {"a": 5.013, "c": 11.327}, "sites": [["Ba", "2g", 0, 0.5, 0.2371], ["Au", "1a", 0, 0, 0], ["Au", "2g", 0, 0.5, 0.6318], ["Zn", "1b", 0.5, 0.5, 0], ["Bi", "1c", 0.5, 0.5, 0.5], ["Bi", "1d", 0, 0, 0.5], ["Bi", "2g", 0, 0.5, 0.8768]], "relaxed_in": "r²SCAN+rVV10", "starting_structure": "a calculated one from the Alexandria database"}, "ground_state": {"method": "r²SCAN+rVV10", "program": "dft", "energy_above_hull_meV_per_atom": 64, "magnetic_order": "none"}, "notes_on_the_results": {"notes": ["The gradients are for atoms at rest. Vzz is the tensor's principal value of largest size. A coupling is the size of eQVzz/h, for the isotope's tabulated quadrupole moment Q (Stone, IAEA, INDC(NDS)-0833, 2021, and for Bi arXiv:2503.19488). A site's number counts its element's sites in the structure's order.", "At Bi3, a coarser mesh of k-points changes the gradient by 11%.", "By Löwdin's projections in the DFT code, Bi1's p orbital along the axis of Vzz holds 1.30 electrons, and the two across it 1.06 each on average; Bi2's p orbital along the axis of Vzz holds 1.31 electrons, and the two across it 1.06 each on average; Bi3's p orbital along the axis of Vzz holds 1.27 electrons, and the two across it 1.31 each on average. These counts move charge from anions to cations, so they compare only between sites with like neighbours, and to about 0.03 electron. In our tests such counts followed large changes of a gradient, but not always those of about 10%.", "The gradient at Au1 and Au2 is less sure than the known error says. Those of linear gold(I) were 11 to 38% too small, and those of square-planar gold(III) up to 1.9 mm/s off, most of all where the measured one is near zero.", "At Ba, Au1, Au2 and Zn, a coarser mesh of k-points may change the gradient by up to a quarter, or by 0.04 × 10²¹ V/m² where it is small.", "The remaining notes are on the crystal's structure and ground state.", "Spin–orbit coupling takes the ground state's density of states at the Fermi level from 0.21 to 0.27 per eV per atom."]}, "run_times": {"this_property": ["r²SCAN+rVV10 single point with electric field gradients (10 atoms, 1,280 k-points): 2.5 min on 4 vCPUs (Intel Xeon).", "r²SCAN+rVV10 single point with electric field gradients on a coarser k-mesh as a check (10 atoms, 648 k-points): 37 s on 4 vCPUs (Intel Xeon).", "r²SCAN+rVV10 single point (10 atoms, 294 k-points): 61 s on 4 vCPUs (AMD EPYC).", "Together these used 17 vCPU-minutes."]}}